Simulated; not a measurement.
{"formula": "K2MgB4N4H20", "space_group": "I4_1/a", "property": "Seebeck coefficient against doping and temperature", "of": {"carriers": "holes"}, "method": {"name": "Boltzmann equation at a constant relaxation time, on r²SCAN's bands with spin–orbit coupling", "program": "The DFT code and BoltzTraP2 26.3.1", "known_error": "In our only tests with gaps over 1 eV in r²SCAN, on three oxides and TiCoSb, whose gaps reach 2.2 eV, it fell short of all 14 measured coefficients, typically by a third."}, "notes": ["BoltzTraP2 interpolated the bands from 56 k-points that symmetry leaves distinct, and misses further points near the edges by about 2 meV.", "Each mass is that of one parabolic band with as many holes and the same conductivity or Seebeck coefficient.", "The values without an axis are for grains of all orientations side by side.", "While one sign of carrier conducts, the coefficient depends on how the relaxation time changes with energy, and not on its length. The second set of values has scattering in proportion to the density of states, which in doped crystals missed measurements by more, nearly always falling short, and sometimes had the wrong sign.", "Doping only moves the Fermi level in the static crystal's bands, which is crude at 10²¹ per cm³. Phonon drag and polarons are left out, and whether the crystal can be so doped or so heated isn't calculated.", "The remaining notes are on the crystal's structure and ground state.", "The gap in r²SCAN is typically 20 to 30% too narrow, by our tests."], "caution": "Some of these results are doubtful; see the notes after them.", "values": {"net_doping_per_cm3": [1e+18, 1e+19, 1e+20, 1e+21], "seebeck_coefficient_microvolt_per_K": {"300 K": [750, 552, 353, 151], "600 K": [788, 590, 391, 190], "900 K": [816, 617, 419, 219]}, "seebeck_coefficient_with_scattering_by_density_of_states_microvolt_per_K": {"300 K": [751, 553, 355, 161], "600 K": [790, 592, 393, 191], "900 K": [819, 621, 422, 222]}, "seebeck_coefficient_by_axis_microvolt_per_K": {"a": {"300 K": [755, 556, 358, 154], "600 K": [788, 589, 390, 188], "900 K": [812, 614, 415, 214]}, "c": {"300 K": [721, 522, 324, 126], "600 K": [794, 595, 397, 204], "900 K": [840, 641, 443, 248]}}, "conductivity_over_relaxation_time_1e18_per_ohm_m_s": {"300 K": [0.004, 0.04, 0.4, 3.6], "600 K": [0.0028, 0.028, 0.28, 2.6], "900 K": [0.0021, 0.021, 0.21, 2.0]}, "conductivity_over_relaxation_time_by_axis_1e18_per_ohm_m_s": {"a": {"300 K": [0.0052, 0.051, 0.51, 4.8], "600 K": [0.0037, 0.037, 0.37, 3.4], "900 K": [0.0028, 0.028, 0.27, 2.5]}, "c": {"300 K": [0.0017, 0.017, 0.16, 1.3], "600 K": [0.0011, 0.011, 0.1, 0.94], "900 K": [0.00086, 0.0086, 0.085, 0.81]}}, "fermi_level_below_the_valence_band_top_eV": {"300 K": [-0.18, -0.12, -0.06, 0.01], "600 K": [-0.4, -0.28, -0.16, -0.03], "900 K": [-0.63, -0.45, -0.27, -0.08]}, "conductivity_mass_in_electron_masses": {"300 K": [7.1, 7.1, 7.1, 7.8], "600 K": [10, 10, 10, 11], "900 K": [13, 13, 13, 14]}, "seebeck_mass_in_electron_masses": {"300 K": [7.3, 7.3, 7.2, 6.2], "600 K": [4.9, 4.9, 4.9, 4.4], "900 K": [4.0, 4.0, 4.0, 3.8]}, "highest_power_factor_over_relaxation_time_1e10_W_per_m_K2_s": {"300 K": 8.7, "600 K": 9.3, "900 K": 9.4}, "doping_at_that_power_factor_per_cm3": {"300 K": 7e+20, "600 K": 9e+20, "900 K": 1e+21}, "seebeck_coefficient_at_that_power_factor_microvolt_per_K": {"300 K": 189, "600 K": 197, "900 K": 219}, "gap_of_these_bands_eV": 5.37}, "structure": {"origin_choice": 2, "cell": {"a": 9.523, "c": 13.433}, "sites": [["K", "8c", 0, 0, 0], ["Mg", "4b", 0, 0.25, 0.625], ["B", "16f", 0.0217, -0.0092, 0.7545], ["N", "16f", 0.1114, 0.1211, 0.7217], ["H", "16f", -0.0072, 0.0906, 0.316], ["H", "16f", 0.076, 0.4257, 0.1765], ["H", "16f", 0.0717, 0.3872, 0.4669], ["H", "16f", 0.095, 0.4704, 0.7822], ["H", "16f", 0.1596, 0.4557, 0.5564]], "relaxed_in": "r²SCAN", "starting_structure": "a measured one from the Crystallography Open Database"}, "ground_state": {"method": "r²SCAN", "program": "dft", "energy_above_hull_meV_per_atom": 34, "magnetic_order": "none"}, "notes_on_the_results": {"notes": ["The holes are so heavy that they may hop rather than move in bands, which the calculation assumes.", "The bands have a gap of 5.37 eV, against a gap of 5.38 eV without spin–orbit coupling.", "Within 0.3 eV of their top, the valence bands have maxima at the zone-boundary point k = (0, 0, 1) (one valley, shared by 2 bands), at Γ (one valley, 0.10 eV lower), at the zone-boundary point k = (0.5, 0.5, 0.5) (2 valleys, 0.18 eV lower) and at Γ (one valley, 0.27 eV lower). Here k is in the reciprocal axes of the conventional cell. Valleys with a barrier of under 15 meV between them count as one.", "The highest power factor is sought among the dopings of 10¹⁷ to 10²¹ per cm³ that give the coefficient the carriers' own sign, and leave the Fermi level within 0.5 eV of the gap. At 900 K it is still rising at one of those limits."]}, "run_times": {"this_property": ["r²SCAN+SOC single point with band energies, 2 runs (62 atoms, 16 k-points): 25 s (bands at 14 k-points) and 83 s (bands at 78 k-points) on 16 vCPUs (Intel Xeon).", "BoltzTraP2, band interpolation and Boltzmann transport (62 atoms, 19 bands, 56 irreducible k-points): 3 s on 4 vCPUs (AMD EPYC).", "BoltzTraP2, band interpolation and search for valleys (62 atoms, 19 bands, 56 irreducible k-points): 2 s on 4 vCPUs (AMD EPYC).", "Together these used 29 vCPU-minutes."]}}